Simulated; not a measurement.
{"formula": "Dy2Ru3Ga9", "space_group": "Cmcm", "property": "Mössbauer parameters", "of": {"nucleus": "99Ru"}, "method": {"name": "r²SCAN", "program": "our DFT code", "known_error": "In our tests its isomer shifts missed 11 measured ones by 0.06 mm/s on average, of a range of 1.9."}, "notes": ["The parameters are for atoms at rest. Velocities are for the γ ray of 89.4 keV. The coupling is eQVzz, for the excited level's tabulated quadrupole moment Q of +231 mb (Stone, IAEA, INDC(NDS)-0833, 2021). A site's number counts its element's sites in the structure's order.", "The isomer shift is against Ru metal, from the density at the nucleus by a straight line that is fitted to the measured shifts of 11 sites. Four of those are complex ions, which we calculated in salts of our own choice. We haven't compared this nucleus's calculated couplings with measured ones. Any hyperfine field from the 4f moments of Dy is left out.", "The remaining notes are on the crystal's structure and ground state.", "Dy is calculated as trivalent, with its 4f electrons held in the core, so their moment and levels are left out. Its PAW file is pslibrary's, regenerated with an added f projector that was set by agreement with VASP."], "values": {"sites": {"Ru1": {"isomer_shift_mm_per_s": -0.44, "quadrupole_coupling_mm_per_s": -0.2, "Vzz_1e21_V_per_m2": -2.62, "asymmetry": 0.31, "Vzz_axis": "at 55° to its shortest bond (to Ga)"}, "Ru2": {"isomer_shift_mm_per_s": -0.44, "quadrupole_coupling_mm_per_s": -0.12, "Vzz_1e21_V_per_m2": -1.59, "asymmetry": 0.28, "Vzz_axis": "at 79° to its shortest bond (to Ga)"}}, "mean_isomer_shift_mm_per_s": -0.44}, "structure": {"cell": {"a": 12.746, "b": 7.498, "c": 9.663}, "sites": [["Dy", "8g", 0.1617, 0.1635, 0.25], ["Ru", "4a", 0, 0, 0], ["Ru", "8e", 0.3232, 0, 0], ["Ga", "4c", 0, 0.8665, 0.25], ["Ga", "8f", 0, 0.3397, 0.0626], ["Ga", "8g", 0.1072, 0.5538, 0.25], ["Ga", "16h", 0.1632, 0.1744, 0.5758]], "relaxed_in": "r²SCAN", "starting_structure": "a calculated one from the Materials Project"}, "ground_state": {"method": "r²SCAN", "program": "our DFT code", "energy_above_hull_meV_per_atom": 0, "magnetic_order_without_4f_moments": "none"}, "notes_on_the_results": {"notes": ["At Ru2, a coarser mesh of k-points changes the quadrupole coupling by 0.01 mm/s.", "By Löwdin's projections, Ru1's d orbitals hold 7.54 electrons, and dxy + dx²−y² − (dxz + dyz)/2 − dz² is +0.03, with z along the axis of Vzz; Ru2's d orbitals hold 7.55 electrons, and dxy + dx²−y² − (dxz + dyz)/2 − dz² is +0.01, with z along the axis of Vzz. These counts move charge from anions to cations, so they compare only between sites with like neighbours, and to about 0.03 electron. A positive imbalance makes Vzz more positive, but uneven p orbitals, which aren't counted, often outweigh it."]}, "run_times": {"this_property": ["Our DFT code, r²SCAN single point with electric field gradients, 2 runs (28 atoms): 26 s (144 k-points) and 38 s (240 k-points) on 16 vCPUs (AMD EPYC).", "Our DFT code, r²SCAN single point (28 atoms, 192 k-points): 54 s on 16 vCPUs (AMD EPYC).", "Together these used 31 vCPU-minutes."]}}